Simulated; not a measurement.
{"formula": "CdGa2Cl8", "space_group": "C2/m", "property": "effective masses", "method": {"name": "r²SCAN+rVV10 without spin–orbit coupling or phonons, as the bare bands' conductivity masses, averaged over each edge's carriers at 300 K", "program": "The DFT code and BoltzTraP2 26.3.1", "known_error": "We have no test on bands as narrow as its holes', whose masses depend strongly on the functional, and whose real carriers often hop as small polarons, while in our tests the electrons' masses of 12 semiconductors were 8% off HSE06's."}, "notes": ["A carrier's mass is the harmonic mean over directions.", "The distance to the next band is the least at one k-point, among the states within 0.1 eV of the edge.", "The remaining notes are on the crystal's structure and ground state.", "The gap of a halide in r²SCAN+rVV10 is typically 25 to 35% too narrow, by our tests."], "values": {"electron_mass_mₑ": 0.56, "electron_masses_by_direction_mₑ": {"at 9° from the normal to the bc plane": 0.48, "at 9° from c": 0.56, "along b": 0.68}, "electron_density_of_states_mass_mₑ": 0.55, "effective_density_of_conduction_states_at_300_K_per_cm3": 1e+19, "conduction_bottom_at": "Γ", "distance_to_the_next_conduction_band_eV": 0.83, "hole_mass_mₑ": 4.8, "hole_masses_by_direction_mₑ": {"along b": 2.3, "at 12° from [101]": 9.8, "at 27° from [10−1]": 11}, "hole_density_of_states_mass_mₑ": 6.4, "effective_density_of_valence_states_at_300_K_per_cm3": 4.1e+20, "valence_top_at": "Γ", "distance_to_the_next_valence_band_eV": 0.01}, "structure": {"cell": {"a": 12.774, "b": 7.568, "c": 6.077, "beta": 95.35}, "sites": [["Cd", "2a", 0, 0, 0], ["Ga", "4i", 0.1841, 0, 0.6317], ["Cl", "4i", 0.1767, 0, 0.268], ["Cl", "4i", 0.346, 0, 0.7528], ["Cl", "8j", 0.0931, 0.2247, 0.7509]], "relaxed_in": "r²SCAN+rVV10", "starting_structure": "a calculated one from the Open Quantum Materials Database"}, "ground_state": {"method": "r²SCAN+rVV10", "program": "dft", "energy_above_hull_meV_per_atom": 9, "magnetic_order": "none"}, "notes_on_the_results": {"notes": ["The remaining notes are on the crystal's structure and ground state.", "The crystal lies 9 meV per atom above another structure of this formula, one from the Materials Project in space group Pc."]}, "run_times": {"this_property": ["r²SCAN+rVV10 single point with band energies, 5 runs (11 atoms, 30 k-points): from 6 s (bands at 57 k-points) to 25 s (bands at 320 k-points) on 16 vCPUs, summing to 91 s.", "BoltzTraP2, band interpolation and Boltzmann transport (11 atoms, 8 bands, 582 irreducible k-points): 10 s on 4 vCPUs (AMD EPYC).", "Together these used 25 vCPU-minutes."]}}